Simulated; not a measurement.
{"formula": "LuY7O12", "space_group": "I2_12_12_1", "property": "refractive index and optical absorption", "method": {"name": "r²SCAN by independent particles, moved to HSE06's gap, without excitons, local fields, phonons or spin–orbit coupling", "program": "dft", "known_error": "In our tests on 54 crystals with direct gaps over 1.2 eV, it missed the refractive index measured below the gap by 3% on average, while Abbe numbers were about a quarter too high, and absorption near the edge was often only half the measured."}, "notes": ["r²SCAN puts lutetium's filled 4f level too high, so it may form the valence top here or mix into it, where a real crystal's doesn't.", "The remaining notes are on the crystal's structure and ground state.", "The gap in r²SCAN is typically 20 to 30% too narrow, by our tests."], "values": {"refractive_index_at_long_wavelengths": 1.89, "electronic_permittivity": 3.57, "refractive_index_at_589_nm": 1.92, "birefringence_at_long_wavelengths": 0.001, "birefringence_at_589_nm": 0.001, "abbe_number": 45, "onset_of_direct_absorption_at_1_per_μm_eV": 5.72, "onset_above_band_gap_eV": 0.11, "onset_of_direct_absorption_at_10_per_μm_eV": 6.47, "direct_absorption_at_589_nm_per_μm": 0, "efficiency_of_an_ideal_solar_cell_0.5_μm_thick_by_direct_absorption_percent": 0.0}, "structure": {"cell": {"a": 10.577, "b": 10.575, "c": 10.584}, "sites": [["Lu", "4a", 0.033, 0, 0.25], ["Y", "4a", 0.5325, 0, 0.25], ["Y", "4b", 0.25, 0.0313, 0], ["Y", "4b", 0.25, 0.5325, 0], ["Y", "4c", 0, 0.25, 0.4664], ["Y", "4c", 0, 0.25, 0.9685], ["Y", "8d", 0.2485, 0.2502, 0.2491], ["O", "8d", 0.1069, 0.1487, 0.1215], ["O", "8d", 0.1101, 0.3478, 0.6199], ["O", "8d", 0.1181, 0.3929, 0.3466], ["O", "8d", 0.1205, 0.1093, 0.8487], ["O", "8d", 0.1512, 0.1199, 0.3894], ["O", "8d", 0.1518, 0.3796, 0.8912]], "relaxed_in": "r²SCAN", "starting_structure": "a guess, made by putting other elements into another crystal's structure, and relaxing or resizing it with learned potentials"}, "ground_state": {"method": "r²SCAN", "program": "dft", "energy_above_hull_meV_per_atom": 1, "magnetic_order": "none"}, "notes_on_the_results": {"notes": ["Every transition is moved up by 1.07 eV, which makes the least direct gap 5.64 eV, as in HSE06. The band gap in HSE06 is 5.60 eV, and without phonons nothing is absorbed between the two.", "The transition across r²SCAN's least direct gap, at Γ, is weak: its Kane energy 2|p|²/m is 0.79 eV, as a mean over polarisations (2.4 along a, 0.00 along b and 0.00 along c). The first transition at that point whose mean Kane energy is 1 eV or more lies 0.07 eV higher.", "The polarisations' onsets lie close together: their spread, from where one reaches 1 per μm to where all do, is 0.07 eV.", "Up to 13 eV, the mean ε₂, smoothed, has peaks of 4.7 at 9.3 eV and 5.4 at 11.2 eV.", "The onsets share the error of HSE06's gap. In our tests on crystals other than halides to which it gave 4 to 6 eV, HSE06 missed 14 measured band gaps by 0.4 eV on average, nearly always too narrow, and 28 edges of absorption by as much, either way."]}, "run_times": {"this_property": ["HSE06 single point with band energies (40 atoms, 2×2×2 k-mesh, bands at 3 k-points): 66 s on 16 vCPUs (AMD EPYC).", "r²SCAN single point with independent-particle optics (40 atoms, 3×3×3 k-mesh, 204 empty bands): 7.9 min on 16 vCPUs (AMD EPYC).", "r²SCAN single point with independent-particle optics (40 atoms, 3×3×3 k-mesh, 1 k-point for the optics, 157 empty bands): 89 s on 4 vCPUs (AMD EPYC).", "Together these used 2.5 vCPU-hours."]}}